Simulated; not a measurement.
{"formula": "V2WO8", "space_group": "Cm", "property": "point defect", "of": {"defect": "F on O's site", "site": ["O", "2a", 0.0007, 0, 0.6158]}, "method": {"name": "r²SCAN supercell at one k-point, searched from several starting structures in PBEsol, relaxed in VASP, given its energies by single points in our DFT code, corrected for its size, and set against HSE06's band edges", "program": "VASP 6.6.1 for the supercells' structures, with our DFT code for their energies, our DFT code for the band edges and the permittivity, and pydefect 0.10.1 for the correction", "known_error": "Twenty donors' levels were 0.15 eV from measured ones on average, but the seven deeper than 0.1 eV were 0.4 off and the worst 1.4; formation energies were 0.5 eV off for Schottky and Frenkel pairs, nearly all in halides, and a like calculation of neutral oxygen vacancies was 0.8 eV off. All those tests but the oxygen vacancies' had VASP's energies for the supercells, and not our DFT code's. The cells weren't relaxed again in our DFT code, which would usually change the energies only slightly. A capture's relaxation and emission peak are more sensitive to that."}, "notes": ["Only the nearest neighbours are listed, so longer bonds may be left out. In such a compound of V and W, HSE06's gap may be too wide as well as too narrow, and the levels' depths err with it. The edges' error also passes into the formation energies of charged states, and of those with a shallow or localised carrier.", "The remaining notes are on the crystal's structure and ground state.", "The gap in r²SCAN is typically 20 to 30% too narrow, by our tests."], "caution": "Some of these results are doubtful; see the notes after them.", "structure": {"cell": {"a": 18.967, "b": 3.665, "c": 4.107, "beta": 90.12}, "sites": [["V", "2a", 0, 0, 0], ["V", "2a", 0.3792, 0, 0.2066], ["W", "2a", 0.1899, 0, 0.0252], ["O", "2a", 0.0007, 0, 0.6158], ["O", "2a", 0.0908, 0, 0.0978], ["O", "2a", 0.1898, 0, 0.6052], ["O", "2a", 0.2884, 0, 0.1023], ["O", "2a", 0.3777, 0, 0.5907], ["O", "2a", 0.4806, 0, 0.0955], ["O", "2a", 0.6894, 0, 0.1147], ["O", "2a", 0.8981, 0, 0.112]], "relaxed_in": "r²SCAN", "starting_structure": "a calculated one from the Alexandria database"}, "values": {"host_band_gap_eV": 2.67, "stable_charges": [1, 0], "further_charges_may_be_stable": true, "transition_levels": [{"charges": "+1/0", "above_valence_band_eV": 2.43, "below_conduction_band_eV": 0.23, "kind": "electron localised at the defect"}], "formation_energy_with_fermi_level_at_valence_band_top_eV": {"+1": -2.26, "0": 0.17}, "formation_energy_with_fermi_level_in_mid_gap_eV": -0.92, "growth_for_these_energies": {"favours_the_defect": "most", "chemical_potentials_from_elements_at_0_K_eV": {"F": -2.76, "O": -1.4}, "in_equilibrium_with": ["the phases into which the crystal would decompose, in its place", "solid V₂O₅ from our own calculations", "solid V₆O₁₃ from the Materials Project", "solid VOF₂ from our own calculations"]}, "unpaired_electrons": {"+1": 0, "0": 1}, "capture_of_a_carrier": {"charge_before": 0, "captures": "hole", "zero_phonon_line_eV": 2.43, "relaxation_energy_eV": 0.62, "mean_phonon_energy_meV": 81, "huang_rhys_factor": 7.7, "classical_barrier_to_nonradiative_capture_eV": 1.32, "emission_peak_if_radiative_eV": 1.81, "emission_width_at_300_K_eV": 0.55}}, "ground_state": {"method": "r²SCAN", "program": "our DFT code", "energy_above_hull_meV_per_atom": 25, "magnetic_order": "none"}, "notes_on_the_results": {"notes": ["Charges from +1 to −1 were calculated, in a supercell of 99 atoms whose images lie 11.0 Å apart. There, at one mean-value k-point, away from Γ, VASP relaxed eleven defect structures with PBEsol, and then, with r²SCAN, the best at each charge that the defect held. A relaxation stops, often at its first step in the second functional, once it is predicted to gain under 4 meV more in the first or 8 meV in the second, and that gain is counted. One that runs out of steps may have up to 50 meV left. The size correction (after Kumagai and Oba) uses a static permittivity of 6 to 127 by axis. Of three sites it is on the one that is lowest at a charge of +1, by 0.15 and 0.21 eV in PBEsol. Its other charges were started only there, and on another site its levels may differ. Of the eight sites that O has, only three were calculated.", "Aligned by the mean electrostatic potential, HSE06's valence-band top lies 0.68 eV below r²SCAN's, and its conduction-band bottom 0.43 eV above r²SCAN's, whose gap is 1.55 eV with the supercell's settings. These values leave out spin–orbit coupling, which hardly changes the ground state's gap. Unless it is said below, a deep level stays put while those edges move, so its depth changes by that edge's shift.", "The formation energies and levels are from single points in our DFT code with r²SCAN, at the same k-point, on the structures that VASP relaxed: the perfect cell's and the defect's at a charge of +1, and also as the trapped electron distorts it. The elements' energies are our DFT code's too, as the chemical potentials are. The structures, the spins, the orbitals that decide which states count and the relaxation that follows a capture are VASP's. So are r²SCAN's own gap and band edges above, and the energy by which the perfect crystal traps a carrier, which therefore compares only roughly with the energies here.", "At the level (+1/0) the electron is localised on a single V (one with 1 F and 5 O neighbours). Its energy is taken from the orbital that it fills, in the distorted cell with that orbital empty, since r²SCAN would spread it out, and moves with the conduction-band bottom from r²SCAN to HSE06. It isn't known whether the defect can turn negative, since no starting structure put a second electron into the first one's distortion.", "At a charge of +1, it has 1 V at 1.76 Å, where O had 1 V at 1.58 Å. At a charge of 0 the defect has the localised electron. 63% of its orbital is on one V. The V's 5 bonds to O, of 1.69 to 2.11 Å, change by between −0.01 and +0.07 Å, and its bond to F, of 1.76 Å, lengthens by 0.02 Å.", "These energies put the crystal 25 meV per atom above its competing phases of other formulas, which is within the functional's error, so it is taken as level with them, which narrows the chemical potentials' range or fixes them.", "At a charge of 0 the defect can capture a hole from the valence-band top, which frees 2.43 eV. The atoms then move, by 1.3 amu^½ Å in mass-weighted distance, and give 0.62 eV to phonons, so the emission peaks at 1.81 eV. Of that relaxation, 0.30 eV is the correction for the cell's size, mostly for the ions' polarisation beyond it. The motion and its forces are only those within the cell. By the forces that set off that motion, the phonons' mean energy is 81 meV, and so the Huang–Rhys factor is 7.7. That makes the band 0.53 eV wide at half its height in the cold, and 0.55 eV at 300 K. The two states' parabolas cross 1.3 eV up, which is the classical barrier to capture without light. Any error in HSE06's gap passes into these energies. Stiff modes rule the phonons' mean energy, so the Huang–Rhys factor is a lower bound. The hole is taken from its band's edge, though by this method it first traps itself in this crystal, by 0.37 eV, which would lower the zero-phonon line by as much. In our tests in GaN, this method's emission peaks were 0.15 to 0.9 eV too low.", "At a charge of −1 the extra electrons spread widely from each of the search's usual starting structures that settled in PBEsol, whose conduction band lies too low. So three distorted starting structures were relaxed again at a k-point where that band lies 0.37 eV higher. None gave a settled structure with those electrons localised in the gap. A DX centre isn't ruled out.", "F₂ and O₂ are taken as no richer than at 1000 K and 1 bar, and all else is at 0 K. With the Fermi level less than 2.26 eV above the valence-band top its energy is below zero, so it would form until it had pushed the Fermi level back."]}, "run_times": {"this_property": ["Our DFT code, r²SCAN single point (11 atoms, 60 k-points): 7 s on 4 vCPUs (AMD EPYC).", "Our DFT code, HSE06 single point with band energies (11 atoms, 64 k-points, bands at 5 k-points): 89 s on 16 vCPUs (AMD EPYC).", "Our DFT code, r²SCAN single point with band energies (11 atoms, 189 k-points, bands at 4 k-points): 16 s on 4 vCPUs (AMD EPYC).", "Our DFT code, r²SCAN DFPT Γ-point phonons, permittivity and Born charges with their ground state (11 atoms, 100 k-points, further k-points of its own for the field's response): 35 s on 16 vCPUs (AMD EPYC).", "Our DFT code, r²SCAN DFPT Γ-point phonons with their ground state (11 atoms, 432 k-points): 59 s on 16 vCPUs (AMD EPYC).", "pydefect, finite-size charge corrections, 14 runs: 2 to 5 s each on 4 vCPUs, summing to 40 s.", "Our DFT code, r²SCAN single point, 3 runs (99 atoms, 1 k-point): from 55 s to 58 s (both of those: charged cell) on 4 vCPUs (Intel Xeon), summing to 2.9 min.", "Our DFT code, r²SCAN single point with band energies (11 atoms, 189 k-points, bands at 19 k-points): 20 s on 4 vCPUs (Intel Xeon).", "Its runs, timed or not, include those on the perfect crystal, and any on an element, but not those behind its hull of competing phases."]}}